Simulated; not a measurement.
{"formula": "CsAu", "space_group": "Pm-3m", "property": "relaxed structure and ground state", "method": {"name": "revPBE", "program": "dft", "in_general": "The crystal is relaxed with density functional theory in a plane-wave PAW code, using revPBE, a GGA functional, with spin. DFT starts from a learned potential's guess (PET-MAD or PET-OMat) where that lies near the starting structure, and from the starting structure too where the guess goes far. A few collinear magnetic orders are tried wherever a moment survives, and the relaxation keeps the starting symmetry unless such an order lowers it. All this is at 0 K, for perfectly ordered crystals, without zero-point energy, spin–orbit coupling, a Hubbard U or long-range dispersion forces."}, "structure": {"cell": {"a": 4.557}, "sites": [["Cs", "1a", 0, 0, 0], ["Au", "1b", 0.5, 0.5, 0.5]], "relaxed_in": "revPBE", "starting_structure": "a measured one from the Crystallography Open Database", "before_relaxation": {"space_group": "Pm-3m", "cell": {"a": 4.258}, "sites": [["Cs", "1a", 0, 0, 0], ["Au", "1b", 0.5, 0.5, 0.5]]}}, "values": {"volume_Å3_per_atom": 47.31, "density_g_per_cm3": 5.79, "formation_energy_eV_per_atom": -0.376, "band_gap_eV": 1.37, "least_direct_gap_eV": 2.13, "magnetic_order": "none"}, "measured": ["Measured at 293 K: a = 4.258 Å (Zachwieja, Zeitschrift für anorganische und allgemeine Chemie 619, 1095, 1993; COD 1517937). The relaxed volume is 22.6% larger."], "notes_on_the_results": {"notes": ["Relaxed CsAu: space group Pm-3m, 2 atoms in the primitive cell, 47.31 Å³ per atom, 5.79 g/cm³", "Neighbours: Cs has 8 Au at 3.95 Å and 6 Cs at 4.56 Å. Au has 8 Cs at 3.95 Å [cube].", "Formation energy: −0.376 eV per atom, from bcc Cs (space group Im-3m) and fcc Au (space group Fm-3m).", "Magnetism: no moments survive from a start with parallel spins.", "Band gap (revPBE): 1.37 eV, indirect, from R to X. The least direct gap is 2.13 eV, at R."]}, "run_times": {"this_calculation": ["revPBE single point (2 atoms, 108 k-points, spin-polarised): 6 s on 4 vCPUs (Intel Xeon).", "revPBE relaxation, 3 runs (2 atoms): from 2 s (5×5×5 k-mesh, 2 steps) to 4 s (500 k-points, 4 steps) on 4 vCPUs (AMD EPYC), summing to 10 s.", "revPBE single point with band energies, 2 runs (2 atoms, 5×5×5 k-mesh): 1 s (bands at 53 k-points) and 1 s (bands at 27 k-points) on 4 vCPUs (AMD EPYC).", "Together these used 72 vCPU-seconds."]}}